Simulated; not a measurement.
{"material": "amorphous SiO₂/largely crystalline HfO₂ with an oxide layer of 75% C and 25% La", "family": "dipole layers between amorphous silica and largely crystalline hafnia", "design": {"dopant": "La", "codopant": "C", "share": 75}, "added_cations_1e14_per_cm2": {"C": 5.44, "La": 1.81}, "method": "Learned potentials made this structure. NEP89 quenched the two films, and PET-MAD relaxed them, and then, with every mass set to 25 u, melted the middle of the stack at 5000 K, held it at 3200 K for 4.5 ps, cooled it to 1400 K in 9 ps and then to 100 K, and relaxed it. r²SCAN at 500 eV (PAW, Γ point, dipole correction) then relaxed it for up to 12 steps, towards 0.12 eV/Å. Atoms tagged 0 stayed where the potentials put them, and those tagged 2 moved as one body. The undoped stacks' and crystalline oxides' values were calculated beforehand in the DFT code, with the same PAW files. A threshold shift is the vacuum step of a blank, which is the same stack with a layer of HfO₂, less this stack's. In trials with C alone, no chain of bonds joined the silica to the hafnia in 12 of 16 cells. The shift of such a cell is that of two separate faces with the oxide between them, and not of a bonded gate stack. About half of the carbon was free CO₂.", "check_against_measurements": "This method missed its check: for six elements, differences between mean shifts were 0.32 V off, where 0.25 was allowed and predicting no change gives 0.44. That supports a large change's direction, and not its size. The other quantities are unchecked.", "limits": "There is no silicon channel, gate metal or fixed charge, and the layer was put at the interface by hand. The potentials have no explicit long-range electrostatics. PET-MAD's energies favour large dipoles more than r²SCAN's do, so it probably exaggerates differences between layers. The slab's free faces can set its gap. The melt's height is fixed by an assumed volume for each oxide, which the added thickness mostly repeats.", "note": "This is one small glass. Its step scatters from glass to glass by 0.6 to 1.2 V, depending on the layer, so only the mean of many is a prediction. A state's shares are as the DFT code divides it among the atoms, and another division would give other shares.", "zero_of_the_shifts": "The blank only adds HfO₂ to HfO₂, which should shift nothing, yet its vacuum step lies 0.26 ± 0.05 V from that of the stack with no layer, for an unknown cause. So the zero of these shifts is unsure by about that much, and those from the blank were mostly more negative than the measured ones.", "r2SCAN": {"vacuum_step_hafnia_less_silica_eV": 0.703, "slab_gap_eV": 3.123, "highest_filled_state_shares": {"O": 0.95, "Si": 0.0, "Hf": 0.01, "C": 0.02, "La": 0.02}, "lowest_empty_state_shares": {"O": 0.73, "Si": 0.25, "Hf": 0.0, "C": 0.01, "La": 0.01}, "threshold_shift_V": -1.992, "largest_force_left_eV_per_angstrom": 0.525, "dopants": {"C": {"effective_coordination_number": 2.16, "oxygen_bond_angstrom": 1.183, "share_of_its_oxygens_on_Si": 0.0, "share_of_its_oxygens_on_Hf": 0.15}, "La": {"effective_coordination_number": 4.18, "oxygen_bond_angstrom": 2.298, "share_of_its_oxygens_on_Si": 0.0, "share_of_its_oxygens_on_Hf": 0.78}}, "Si_O_Si_bridges": 48, "oxygens_on_one_Si": 0, "O_O_bonds": 0}, "structure_from_the_learned_potentials": {"cell_angstrom": [10.5, 10.5, 30.0], "elements": "O O O Si O Si Si Si Si O O O Si O O Si O O Si O Si O O Si O Si O Si O Si O O O O O Si O O Si O Si O O O O O O Si O O O O O O O Si O Si Si Si Si O Si O O O O O Si O O O O Hf O Hf Hf O O O O O O O O O Hf Hf O O O Hf O Hf O O O O Hf O Hf O O O Hf O Hf Hf O O O O Hf Hf Hf O Hf Hf O Hf O O O Hf Hf Hf O O O Hf O Hf O O O O O O O O Hf O O O O O O O O O O C O O O C C O C C La La O C O O O", "tags": "10100111100101111100001100001000111111010101001000010001111010110101010022122122122221112121112222212211211121221221111211112212122111212111122211111111111111111111111", "positions_angstrom": [[2.934, 5.308, 10.068], [8.64, 5.703, 7.496], [2.195, 9.794, 9.143], [5.654, 4.928, 6.686], [6.681, 10.021, 8.796], [5.962, 0.936, 9.052], [0.627, 4.226, 11.785], [2.607, 6.317, 11.313], [1.65, 4.831, 9.167], [6.353, 4.644, 8.133], [8.553, 8.902, 7.378], [0.988, 2.729, 12.251], [1.719, 0.686, 8.477], [8.246, 0.931, 12.02], [7.81, 6.191, 11.815], [9.257, 10.276, 11.392], [4.622, 0.696, 9.948], [0.278, 0.23, 11.751], [2.967, 1.622, 5.908], [2.766, 3.223, 5.597], [8.082, 9.222, 8.875], [2.188, 3.916, 7.966], [7.897, 7.836, 9.714], [1.37, 1.399, 11.392], [8.873, 7.211, 5.349], [7.969, 4.474, 8.343], [9.904, 9.843, 5.337], [2.728, 4.519, 6.551], [9.638, 4.526, 12.28], [0.227, 0.651, 5.878], [0.451, 7.987, 6.718], [4.494, 1.259, 5.415], [7.298, 3.457, 12.074], [9.094, 10.156, 9.771], [8.343, 4.486, 9.896], [2.798, 8.325, 9.33], [1.375, 1.601, 9.777], [6.268, 8.179, 11.755], [8.563, 2.838, 5.955], [2.888, 1.174, 11.895], [8.208, 5.837, 5.925], [6.909, 1.9, 9.962], [2.876, 1.287, 7.502], [5.62, 1.399, 12.237], [8.455, 3.114, 7.569], [5.592, 3.574, 5.821], [1.615, 5.444, 12.281], [9.53, 8.482, 6.164], [0.432, 0.506, 7.494], [6.58, 5.996, 5.878], [1.726, 0.815, 5.216], [1.944, 7.621, 10.564], [4.114, 5.325, 6.812], [0.811, 6.047, 8.505], [7.326, 1.817, 5.54], [7.747, 7.727, 11.331], [4.225, 9.59, 12.111], [4.348, 0.604, 11.559], [4.705, 8.199, 11.456], [1.43, 6.865, 7.253], [7.021, 1.928, 11.572], [1.761, 5.754, 6.102], [8.24, 4.673, 11.494], [0.609, 4.153, 10.172], [8.563, 4.352, 5.269], [3.282, 6.633, 15.742], [5.712, 1.647, 7.653], [4.34, 8.256, 9.862], [5.797, 2.002, 6.082], [8.814, 8.803, 11.978], [2.737, 7.598, 7.883], [9.898, 2.016, 5.574], [8.207, 3.128, 22.971], [9.68, 10.127, 24.355], [3.491, 1.236, 17.461], [9.682, 3.128, 24.355], [1.843, 8.377, 23.252], [9.457, 6.587, 18.986], [0.476, 4.876, 24.723], [2.956, 6.627, 22.968], [1.501, 1.378, 21.103], [5.677, 6.629, 22.774], [8.535, 1.379, 24.784], [3.284, 4.878, 24.782], [8.205, 6.631, 22.972], [9.264, 3.231, 19.035], [5.515, 3.268, 20.683], [5.624, 6.607, 20.704], [0.476, 8.378, 24.726], [6.898, 6.686, 19.21], [5.676, 10.128, 22.774], [5.539, 10.043, 20.648], [1.582, 4.855, 21.069], [0.394, 6.56, 20.598], [0.43, 3.127, 22.767], [5.724, 1.377, 24.731], [2.958, 3.128, 22.967], [8.536, 8.38, 24.784], [4.43, 3.126, 24.358], [3.324, 9.992, 14.997], [7.094, 1.379, 23.259], [3.283, 1.378, 24.781], [7.385, 4.879, 17.27], [2.78, 3.747, 15.829], [7.095, 4.878, 23.258], [9.574, 4.937, 20.857], [8.131, 4.886, 19.34], [0.046, 10.178, 20.671], [0.427, 10.126, 22.769], [6.922, 4.881, 21.132], [0.428, 6.628, 22.769], [8.537, 4.88, 24.783], [8.3, 8.189, 19.455], [7.092, 8.379, 23.261], [1.845, 4.876, 23.252], [6.267, 10.403, 18.798], [2.739, 8.607, 19.358], [2.501, 1.378, 19.191], [3.734, 10.46, 20.027], [4.427, 10.127, 24.359], [5.926, 0.313, 15.71], [4.419, 8.137, 20.43], [5.931, 3.69, 16.081], [8.08, 1.503, 19.153], [1.844, 1.378, 23.252], [9.681, 6.628, 24.355], [1.832, 6.797, 19.091], [5.725, 4.877, 24.728], [4.048, 3.475, 13.908], [4.428, 6.626, 24.358], [5.68, 3.127, 22.774], [4.867, 10.394, 17.275], [9.568, 3.823, 15.165], [3.908, 2.67, 19.799], [3.283, 8.378, 24.78], [6.558, 1.336, 21.067], [0.476, 1.378, 24.723], [9.64, 8.27, 20.917], [1.618, 8.416, 21.151], [1.307, 10.104, 19.058], [0.168, 3.189, 20.6], [2.955, 10.128, 22.968], [8.204, 10.129, 22.971], [5.724, 8.378, 24.733], [4.435, 5.08, 20.449], [6.921, 8.483, 21.077], [3.923, 6.894, 12.083], [8.067, 8.372, 17.066], [8.962, 10.065, 19.244], [6.769, 3.162, 19.189], [1.371, 3.043, 18.936], [2.204, 9.71, 14.883], [8.249, 1.453, 17.213], [5.16, 5.073, 17.62], [3.802, 8.773, 17.659], [8.332, 7.859, 16.054], [6.152, 4.558, 17.011], [5.434, 7.463, 15.506], [10.192, 4.601, 15.763], [3.44, 3.61, 14.882], [7.32, 1.956, 15.399], [2.954, 4.747, 18.693], [1.092, 9.426, 14.75], [4.359, 7.056, 15.648], [9.481, 1.448, 20.774], [8.602, 7.393, 15.038], [0.325, 5.376, 16.339]]}, "structure_after_r2SCAN": {"cell_angstrom": [10.5, 10.5, 30.0], "elements": "O O O Si O Si Si Si Si O O O Si O O Si O O Si O Si O O Si O Si O Si O Si O O O O O Si O O Si O Si O O O O O O Si O O O O O O O Si O Si Si Si Si O Si O O O O O Si O O O O Hf O Hf Hf O O O O O O O O O Hf Hf O O O Hf O Hf O O O O Hf O Hf O O O Hf O Hf Hf O O O O Hf Hf Hf O Hf Hf O Hf O O O Hf Hf Hf O O O Hf O Hf O O O O O O O O Hf O O O O O O O O O O C O O O C C O C C La La O C O O O", "tags": "10100111100101111100001100001000111111010101001000010001111010110101010022122122122221112121112222212211211121221221111211112212122111212111122211111111111111111111111", "positions_angstrom": [[2.946, 5.324, 10.054], [8.64, 5.703, 7.496], [2.191, 9.79, 9.126], [5.654, 4.928, 6.686], [6.681, 10.021, 8.796], [5.96, 0.934, 9.053], [0.628, 4.229, 11.79], [2.616, 6.322, 11.314], [1.656, 4.834, 9.172], [6.353, 4.644, 8.133], [8.553, 8.902, 7.378], [0.943, 2.718, 12.236], [1.719, 0.686, 8.477], [8.25, 0.918, 11.948], [7.777, 6.188, 11.79], [9.271, 10.26, 11.371], [4.632, 0.694, 9.953], [0.291, 0.209, 11.743], [2.967, 1.622, 5.908], [2.766, 3.223, 5.597], [8.082, 9.222, 8.875], [2.188, 3.916, 7.966], [7.894, 7.833, 9.701], [1.368, 1.398, 11.392], [8.873, 7.211, 5.349], [7.969, 4.474, 8.343], [9.904, 9.843, 5.337], [2.728, 4.519, 6.551], [9.646, 4.574, 12.276], [0.227, 0.651, 5.878], [0.451, 7.987, 6.718], [4.494, 1.259, 5.415], [7.321, 3.451, 12.06], [9.119, 10.144, 9.746], [8.355, 4.483, 9.89], [2.8, 8.326, 9.334], [1.359, 1.595, 9.769], [6.276, 8.212, 11.729], [8.563, 2.838, 5.955], [2.895, 1.216, 11.857], [8.208, 5.837, 5.925], [6.908, 1.923, 9.931], [2.876, 1.287, 7.502], [5.633, 1.444, 12.216], [8.455, 3.114, 7.569], [5.592, 3.574, 5.821], [1.633, 5.435, 12.267], [9.53, 8.482, 6.164], [0.432, 0.506, 7.494], [6.58, 5.996, 5.878], [1.726, 0.815, 5.216], [1.941, 7.619, 10.556], [4.114, 5.325, 6.812], [0.811, 6.047, 8.505], [7.326, 1.817, 5.54], [7.746, 7.729, 11.323], [4.238, 9.619, 12.12], [4.35, 0.628, 11.57], [4.706, 8.224, 11.469], [1.43, 6.865, 7.253], [7.044, 1.929, 11.536], [1.761, 5.754, 6.102], [8.251, 4.683, 11.49], [0.62, 4.156, 10.174], [8.563, 4.352, 5.269], [2.597, 7.137, 15.343], [5.712, 1.647, 7.653], [4.334, 8.28, 9.871], [5.797, 2.002, 6.082], [8.834, 8.789, 11.95], [2.737, 7.598, 7.883], [9.898, 2.016, 5.574], [7.629, 3.934, 22.601], [9.103, 10.933, 23.986], [2.854, 1.822, 16.988], [9.104, 3.933, 23.986], [1.265, 9.182, 22.882], [8.778, 7.458, 18.631], [-0.102, 5.681, 24.353], [2.378, 7.432, 22.598], [0.998, 2.167, 20.698], [5.099, 7.434, 22.404], [7.957, 2.184, 24.414], [2.706, 5.683, 24.412], [7.627, 7.436, 22.602], [8.685, 4.036, 18.655], [4.902, 4.089, 20.307], [5.014, 7.406, 20.348], [-0.102, 9.183, 24.356], [6.243, 7.504, 18.826], [5.098, 10.933, 22.405], [4.958, 10.751, 20.292], [0.983, 5.651, 20.678], [-0.286, 7.398, 20.224], [-0.148, 3.932, 22.398], [5.147, 2.182, 24.361], [2.381, 3.933, 22.597], [7.958, 9.185, 24.414], [3.852, 3.932, 23.988], [1.796, 10.347, 14.46], [6.516, 2.184, 22.89], [2.705, 2.184, 24.411], [6.816, 5.687, 16.893], [2.207, 4.253, 15.639], [6.517, 5.684, 22.888], [8.977, 5.737, 20.463], [7.522, 5.752, 18.966], [-0.526, 10.982, 20.301], [-0.151, 10.932, 22.399], [6.323, 5.716, 20.769], [-0.15, 7.433, 22.399], [7.959, 5.686, 24.413], [7.589, 9.116, 19.048], [6.514, 9.184, 22.891], [1.268, 5.681, 22.882], [5.774, 10.552, 18.498], [2.105, 9.349, 19.011], [1.943, 2.154, 18.736], [3.307, 11.21, 19.344], [3.849, 10.932, 23.989], [5.165, 0.757, 15.426], [3.753, 8.928, 20.168], [5.445, 4.554, 15.56], [7.515, 2.391, 18.925], [1.266, 2.183, 22.882], [9.103, 7.433, 23.985], [1.161, 7.584, 18.733], [5.147, 5.682, 24.358], [3.501, 3.417, 13.895], [3.85, 7.432, 23.988], [5.102, 3.932, 22.404], [4.227, 10.919, 17.086], [9.039, 3.907, 15.236], [3.367, 3.444, 19.308], [2.705, 9.183, 24.41], [5.975, 2.095, 20.579], [-0.102, 2.184, 24.353], [8.995, 9.125, 20.512], [0.994, 9.239, 20.778], [0.75, 10.88, 18.684], [-0.366, 4.008, 20.226], [2.377, 10.933, 22.598], [7.626, 10.934, 22.601], [5.146, 9.183, 24.363], [3.833, 5.868, 20.071], [6.323, 9.225, 20.766], [3.928, 6.91, 12.071], [7.495, 9.016, 16.594], [8.419, 10.957, 18.88], [6.181, 4.032, 18.854], [0.802, 3.814, 18.517], [0.68, 10.149, 14.695], [7.277, 2.148, 16.994], [4.572, 5.782, 17.188], [3.144, 9.314, 17.269], [7.68, 8.277, 15.712], [5.6, 5.352, 16.572], [4.724, 8.012, 15.018], [9.502, 4.806, 15.816], [2.89, 3.826, 14.798], [6.466, 2.486, 15.111], [2.35, 5.56, 18.331], [-0.451, 9.961, 14.915], [3.664, 7.587, 15.218], [8.945, 2.289, 20.49], [7.873, 7.601, 14.798], [-0.5, 5.71, 16.341]]}, "run_times": ["melt and quench of 2 cells with the learned potential PET-MAD, 64 runs (167 atoms): 2,798 to 6,594 s each on 4 vCPUs (AMD EPYC, Intel Xeon).", "r²SCAN relaxation, 121 runs (167 atoms): 194 to 1,022 s each on 16 vCPUs (AMD EPYC, Intel Xeon).", "HSE06 single point, 4 runs (167 atoms): 457 to 934 s each on 16 vCPUs (AMD EPYC, Intel Xeon)."]}